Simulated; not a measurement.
{"material": "amorphous SiO₂/largely crystalline HfO₂ with an oxide layer of 50% B and 50% Zr", "family": "dipole layers between amorphous silica and largely crystalline hafnia", "design": {"dopant": "B", "codopant": "Zr", "share": 50}, "added_cations_1e14_per_cm2": {"B": 3.63, "Zr": 3.63}, "method": "Learned potentials made this structure. NEP89 quenched the two films, and PET-MAD relaxed them, and then, with every mass set to 25 u, melted the middle of the stack at 5000 K, held it at 3200 K for 4.5 ps, cooled it to 1400 K in 9 ps and then to 100 K, and relaxed it. r²SCAN at 500 eV (PAW, Γ point, dipole correction) then relaxed it for up to 12 steps, towards 0.12 eV/Å. Atoms tagged 0 stayed where the potentials put them, and those tagged 2 moved as one body. The undoped stacks' and crystalline oxides' values were calculated beforehand in the DFT code, with the same PAW files. A threshold shift is the vacuum step of a blank, which is the same stack with a layer of HfO₂, less this stack's.", "check_against_measurements": "This method missed its check: for six elements, differences between mean shifts were 0.32 V off, where 0.25 was allowed and predicting no change gives 0.44. That supports a large change's direction, and not its size. The other quantities are unchecked. No measured shift was compared for B. No measured shift was compared for Zr.", "limits": "There is no silicon channel, gate metal or fixed charge, and the layer was put at the interface by hand. The potentials have no explicit long-range electrostatics. PET-MAD's energies favour large dipoles more than r²SCAN's do, so it probably exaggerates differences between layers. The slab's free faces can set its gap. The melt's height is fixed by an assumed volume for each oxide, which the added thickness mostly repeats.", "note": "This is one small glass. Its step scatters from glass to glass by 0.6 to 1.2 V, depending on the layer, so only the mean of many is a prediction. A state's shares are as the DFT code divides it among the atoms, and another division would give other shares.", "zero_of_the_shifts": "The blank only adds HfO₂ to HfO₂, which should shift nothing, yet its vacuum step lies 0.26 ± 0.05 V from that of the stack with no layer, for an unknown cause. So the zero of these shifts is unsure by about that much, and those from the blank were mostly more negative than the measured ones. This layer's mean shift is negative from the blank and positive from the stack with no layer, so the calculation doesn't show which way it moves a threshold.", "threshold_shift_of_all_cells_V": {"mean": -0.126, "standard_error": 0.064, "cells": 127, "mean_from_the_stack_with_no_layer": 0.138}, "r2SCAN": {"vacuum_step_hafnia_less_silica_eV": -1.55, "slab_gap_eV": 4.116, "highest_filled_state_shares": {"Si": 0.03, "O": 0.96, "Hf": 0.0, "Zr": 0.0, "B": 0.0}, "lowest_empty_state_shares": {"Si": 0.0, "O": 0.39, "Hf": 0.55, "Zr": 0.06, "B": 0.0}, "threshold_shift_V": -0.245, "largest_force_left_eV_per_angstrom": 0.069, "dopants": {"B": {"effective_coordination_number": 2.95, "oxygen_bond_angstrom": 1.367, "share_of_its_oxygens_on_Si": 0.45, "share_of_its_oxygens_on_Hf": 0.45}, "Zr": {"effective_coordination_number": 4.3, "oxygen_bond_angstrom": 2.033, "share_of_its_oxygens_on_Si": 0.47, "share_of_its_oxygens_on_Hf": 0.53}}, "Si_O_Si_bridges": 40, "oxygens_on_one_Si": 16, "O_O_bonds": 0}, "structure_from_the_learned_potentials": {"cell_angstrom": [10.5, 10.5, 29.0], "elements": "Si O O Si O O Si O O O O O O O O O O O Si Si O Si O O O O Si Si O O Si O O Si Si O Si O Si Si O O O O Si Si O O O O O O O Si Si O O O Si Si Si O O Si O O O Si O O O Si O O O O Hf O O O O Hf O O O O Hf O O O O O O Hf O Hf O O Hf O O O O Hf Hf Hf Hf Hf O Hf Hf Hf Hf O Hf Hf Hf O Hf O O O O Hf O Hf O O O O O O O O O O Hf O O Hf O Hf O O O O O O Zr B O Zr O B O O B O O B O O O Zr O Zr", "tags": "0010011010001101100100001001101110110010011110000110110111001001011101011112112111121122221212222122122211212111212211221112211122121222112221121111111111111111111111", "positions_angstrom": [[9.808, 4.388, 6.122], [6.827, 3.411, 7.915], [1.12, 1.884, 11.537], [0.954, 9.727, 6.569], [6.502, 7.398, 5.573], [5.031, 6.714, 9.89], [3.018, 4.514, 9.307], [2.878, 5.903, 8.477], [8.548, 7.571, 9.91], [0.759, 0.532, 5.583], [5.803, 4.938, 6.125], [9.678, 7.114, 7.577], [5.34, 5.924, 12.398], [8.087, 6.079, 14.82], [9.866, 4.404, 7.736], [3.199, 8.393, 9.505], [9.264, 9.884, 12.078], [4.779, 7.23, 7.41], [6.358, 0.833, 6.557], [8.546, 0.618, 11.322], [8.28, 4.0, 5.727], [10.03, 7.358, 6.014], [0.396, 3.266, 5.629], [7.738, 0.859, 7.456], [6.145, 4.409, 10.361], [0.888, 8.255, 5.888], [6.811, 3.658, 6.319], [9.624, 6.773, 10.854], [2.12, 10.278, 11.159], [4.859, 0.7, 7.273], [0.063, 4.386, 9.187], [3.384, 8.272, 12.294], [4.616, 10.409, 17.272], [3.263, 0.778, 7.707], [5.81, 3.353, 9.182], [3.514, 4.838, 10.831], [3.914, 7.117, 8.753], [10.159, 9.804, 7.591], [8.021, 7.696, 14.682], [6.037, 6.415, 6.768], [4.265, 3.652, 8.734], [9.054, 1.97, 12.044], [5.751, 1.877, 9.891], [1.596, 3.823, 9.133], [5.033, 5.467, 10.912], [0.844, 1.93, 6.434], [7.196, 6.24, 7.927], [6.655, 10.052, 5.576], [10.175, 5.834, 5.447], [4.742, 10.041, 10.979], [0.034, 5.859, 9.867], [2.39, 1.992, 6.997], [0.179, 7.785, 11.643], [4.467, 1.081, 10.444], [7.415, 8.677, 5.97], [8.894, 6.009, 12.041], [9.842, 3.371, 10.185], [3.354, 0.955, 9.267], [9.21, 0.554, 8.103], [8.287, 7.394, 8.345], [10.291, 8.908, 12.782], [6.299, 2.237, 5.712], [8.869, 8.301, 5.326], [3.304, 9.154, 10.964], [10.222, 1.77, 7.633], [0.178, 4.119, 12.607], [6.784, 8.356, 13.889], [9.938, 3.174, 15.208], [7.6, 8.695, 7.612], [8.913, 0.516, 9.719], [2.43, 9.941, 7.237], [10.342, 2.872, 11.658], [5.816, 6.562, 16.286], [8.126, 8.369, 16.184], [4.225, 8.237, 18.852], [6.335, 8.793, 23.663], [6.812, 4.818, 15.922], [0.9, 4.426, 17.898], [2.837, 8.796, 23.665], [10.001, 2.16, 19.567], [9.587, 4.928, 20.0], [7.756, 1.678, 16.29], [5.957, 2.707, 16.308], [4.582, 6.39, 21.66], [3.497, 1.728, 11.589], [6.638, 0.555, 15.003], [4.58, 2.392, 23.237], [9.833, 6.354, 23.622], [1.083, 9.115, 21.852], [2.833, 3.541, 23.674], [7.777, 10.16, 17.676], [6.331, 1.1, 23.608], [2.1, 9.549, 15.751], [2.834, 10.23, 22.131], [1.076, 1.145, 21.652], [6.335, 10.231, 22.135], [4.579, 1.14, 21.651], [1.395, 6.792, 14.041], [9.835, 10.234, 22.138], [9.835, 8.798, 23.669], [2.678, 1.794, 15.865], [4.584, 9.113, 21.846], [8.084, 1.144, 21.655], [4.585, 7.646, 23.241], [1.257, 1.082, 19.511], [8.354, 0.843, 19.547], [1.081, 2.392, 23.242], [4.546, 1.212, 15.735], [6.328, 3.541, 23.664], [9.626, 3.754, 18.355], [8.062, 6.202, 19.466], [0.96, 0.7, 15.676], [8.086, 7.647, 23.242], [1.546, 7.738, 18.235], [6.332, 4.981, 22.141], [2.832, 4.982, 22.147], [4.748, 6.3, 19.427], [4.351, 6.651, 14.389], [1.084, 7.649, 23.247], [9.832, 1.102, 23.612], [6.331, 5.204, 20.056], [2.938, 5.352, 20.033], [9.949, 2.412, 16.692], [9.834, 4.984, 22.148], [8.087, 6.393, 21.66], [2.746, 9.189, 17.658], [9.982, 10.143, 20.004], [6.512, 10.402, 19.95], [8.084, 3.867, 21.854], [8.088, 9.115, 21.849], [3.74, 7.868, 16.177], [2.834, 6.354, 23.618], [9.435, 7.64, 19.406], [2.829, 1.099, 23.602], [1.083, 3.868, 21.86], [6.337, 6.351, 23.612], [5.916, 9.288, 18.465], [9.31, 10.483, 15.94], [4.579, 3.864, 21.849], [8.082, 2.395, 23.242], [9.831, 3.544, 23.674], [2.71, 4.153, 18.491], [2.319, 9.857, 19.848], [1.08, 6.395, 21.664], [8.093, 5.043, 17.702], [1.199, 0.262, 17.687], [9.434, 8.0, 13.906], [10.445, 4.663, 15.265], [2.62, 8.252, 14.186], [8.501, 9.608, 16.573], [4.362, 5.079, 17.913], [10.22, 5.783, 13.617], [4.271, 0.024, 14.123], [4.67, 6.991, 15.725], [8.252, 3.281, 15.136], [2.699, 2.362, 19.226], [2.221, 1.133, 11.452], [6.593, 7.511, 18.949], [0.992, 9.584, 13.595], [5.095, 5.685, 13.696], [5.583, 4.64, 14.378], [7.843, 2.255, 18.251], [0.14, 2.018, 14.356], [0.7, 8.081, 19.91], [7.013, 0.468, 11.834], [6.035, 10.091, 13.302]]}, "structure_after_r2SCAN": {"cell_angstrom": [10.5, 10.5, 29.0], "elements": "Si O O Si O O Si O O O O O O O O O O O Si Si O Si O O O O Si Si O O Si O O Si Si O Si O Si Si O O O O Si Si O O O O O O O Si Si O O O Si Si Si O O Si O O O Si O O O Si O O O O Hf O O O O Hf O O O O Hf O O O O O O Hf O Hf O O Hf O O O O Hf Hf Hf Hf Hf O Hf Hf Hf Hf O Hf Hf Hf O Hf O O O O Hf O Hf O O O O O O O O O O Hf O O Hf O Hf O O O O O O Zr B O Zr O B O O B O O B O O O Zr O Zr", "tags": "0010011010001101100100001001101110110010011110000110110111001001011101011112112111121122221212222122122211212111212211221112211122121222112221121111111111111111111111", "positions_angstrom": [[9.808, 4.388, 6.122], [6.827, 3.411, 7.915], [1.023, 1.688, 11.298], [0.954, 9.727, 6.569], [6.502, 7.398, 5.573], [5.036, 6.717, 9.889], [3.016, 4.509, 9.3], [2.878, 5.903, 8.477], [8.585, 7.496, 9.917], [0.759, 0.532, 5.583], [5.803, 4.938, 6.125], [9.678, 7.114, 7.577], [5.441, 5.84, 12.352], [8.196, 5.686, 14.663], [9.866, 4.404, 7.736], [3.188, 8.384, 9.477], [9.364, 9.827, 12.174], [4.779, 7.23, 7.41], [6.358, 0.833, 6.557], [8.563, 0.45, 11.326], [8.28, 4.0, 5.727], [10.03, 7.358, 6.014], [0.396, 3.266, 5.629], [7.738, 0.859, 7.456], [6.174, 4.393, 10.317], [0.888, 8.255, 5.888], [6.811, 3.658, 6.319], [9.723, 6.717, 10.818], [2.112, 10.128, 11.214], [4.859, 0.7, 7.273], [0.086, 4.351, 9.165], [3.466, 8.072, 12.228], [4.601, 9.906, 17.241], [3.263, 0.778, 7.707], [5.803, 3.318, 9.176], [3.535, 4.828, 10.819], [3.914, 7.117, 8.753], [10.159, 9.804, 7.591], [8.074, 7.302, 14.518], [6.037, 6.415, 6.768], [4.265, 3.652, 8.734], [8.984, 1.875, 11.956], [5.705, 1.863, 9.947], [1.614, 3.778, 9.122], [5.063, 5.441, 10.871], [0.844, 1.93, 6.434], [7.196, 6.24, 7.927], [6.655, 10.052, 5.576], [10.175, 5.834, 5.447], [4.712, 9.984, 10.991], [0.136, 5.826, 9.824], [2.39, 1.992, 6.997], [0.256, 7.774, 11.548], [4.423, 1.038, 10.471], [7.415, 8.677, 5.97], [9.067, 5.87, 11.991], [9.803, 3.337, 10.116], [3.334, 0.915, 9.276], [9.21, 0.554, 8.103], [8.287, 7.394, 8.345], [10.349, 8.748, 12.792], [6.299, 2.237, 5.712], [8.869, 8.301, 5.326], [3.303, 9.045, 10.973], [10.222, 1.77, 7.633], [0.26, 3.862, 12.546], [6.843, 7.932, 13.694], [10.01, 2.723, 15.068], [7.6, 8.695, 7.612], [8.923, 0.393, 9.717], [2.43, 9.941, 7.237], [10.301, 2.718, 11.534], [5.859, 6.002, 16.189], [8.078, 7.882, 16.048], [4.147, 7.704, 18.865], [6.198, 8.145, 23.577], [6.884, 4.317, 15.71], [0.787, 3.89, 17.848], [2.7, 8.147, 23.579], [9.89, 1.536, 19.465], [9.423, 4.262, 19.926], [7.801, 1.204, 16.092], [5.99, 2.251, 16.093], [4.445, 5.742, 21.575], [3.41, 1.631, 11.612], [6.624, 0.061, 14.856], [4.443, 1.744, 23.151], [9.696, 5.706, 23.536], [0.947, 8.466, 21.766], [2.697, 2.892, 23.589], [7.751, 9.522, 17.656], [6.194, 0.451, 23.522], [2.083, 8.991, 15.775], [2.697, 9.582, 22.046], [0.939, 0.496, 21.566], [6.199, 9.582, 22.049], [4.443, 0.491, 21.566], [1.463, 6.51, 13.947], [9.698, 9.586, 22.052], [9.698, 8.149, 23.584], [2.706, 1.239, 15.787], [4.448, 8.464, 21.76], [7.947, 0.495, 21.57], [4.448, 6.998, 23.156], [1.162, 0.525, 19.436], [8.248, 0.221, 19.433], [0.944, 1.744, 23.156], [4.572, 0.679, 15.693], [6.192, 2.893, 23.579], [9.537, 3.15, 18.27], [7.916, 5.548, 19.369], [0.967, 0.18, 15.562], [7.95, 6.998, 23.156], [1.476, 7.202, 18.161], [6.195, 4.332, 22.055], [2.695, 4.333, 22.062], [4.629, 5.725, 19.36], [4.344, 6.23, 14.352], [0.947, 7.0, 23.161], [9.695, 0.453, 23.527], [6.186, 4.569, 19.963], [2.824, 4.723, 19.951], [9.943, 1.924, 16.535], [9.697, 4.336, 22.062], [7.95, 5.744, 21.574], [2.694, 8.669, 17.68], [9.853, 9.503, 19.91], [6.422, 9.75, 19.867], [7.948, 3.218, 21.769], [7.951, 8.467, 21.764], [3.864, 7.434, 16.188], [2.697, 5.705, 23.532], [9.322, 6.961, 19.296], [2.693, 0.451, 23.517], [0.946, 3.219, 21.774], [6.2, 5.702, 23.527], [5.854, 8.669, 18.361], [9.245, 10.006, 15.897], [4.442, 3.215, 21.764], [7.945, 1.746, 23.156], [9.694, 2.895, 23.588], [2.604, 3.593, 18.369], [2.209, 9.293, 19.788], [0.943, 5.747, 21.578], [8.026, 4.433, 17.573], [1.145, -0.248, 17.605], [9.505, 7.748, 13.85], [10.499, 4.22, 15.176], [2.762, 7.916, 14.173], [8.449, 9.094, 16.511], [4.198, 4.618, 17.79], [10.299, 5.47, 13.608], [4.256, -0.583, 14.135], [4.715, 6.507, 15.693], [8.318, 2.809, 14.936], [2.581, 1.818, 19.156], [2.159, 0.997, 11.407], [6.478, 6.864, 18.837], [1.052, 9.359, 13.666], [5.163, 5.386, 13.587], [5.679, 4.282, 14.138], [7.808, 1.624, 18.072], [0.234, 1.569, 14.232], [0.551, 7.491, 19.805], [7.04, 0.168, 11.801], [6.009, 9.637, 13.146]]}, "run_times": ["melt and quench of 2 cells with the learned potential PET-MAD, 64 runs (166 atoms): 2,030 to 6,661 s each on 4 vCPUs (AMD EPYC, Intel Xeon).", "r²SCAN relaxation, 127 runs (166 atoms): 93 to 760 s each on 16 vCPUs (AMD EPYC, Intel Xeon).", "HSE06 single point, 4 runs (166 atoms): 392 to 608 s each on 16 vCPUs (AMD EPYC)."]}